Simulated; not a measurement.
{"formula": "La3Au2Sn2", "space_group": "C2/m", "property": "orbital make-up of the electronic states", "method": {"name": "r²SCAN, with Löwdin's projections of the states", "program": "our DFT code", "known_error": "In our tests on 61 crystals, our DFT code and VASP agreed within 0.05 eV on a centre and 1 point on a share nine times in ten, but another choice of orbitals often changes a share by 10 to 60% of itself, and typically moves a centre by 0.1 eV, or by 0.3 for an early metal's d and 0.7 for a metal's p."}, "notes": ["Our DFT code projects the states on free atoms' orbitals, made orthogonal by Löwdin's method, and our own script averages over energy, so counts and shares are approximate.", "A shell's centre is the mean energy of the middle 80% of its filled states, over all its element's atoms, and its marks are the means around their 10% and 90% points. Its count includes its share of the bonds, so a formally empty shell has one too.", "Energies are from the Fermi level, and states are counted down to −12 eV, or −17 for La 5d, Sn 5s and Sn 5p. A shell may have gaps between its marks, so its centre is a mean and needn't be a level. Weight in a distant band can pull a mark far out, and the centre too.", "Densities of states are of both spins, and are converged to about 5%, except beside narrow peaks and in dips. Those at the Fermi level are averaged over about 0.1 eV, so beside a steep edge they take in its tail.", "The rest of the states lies in shells that aren't named, such as most elements' outer s, or in no orbital, as between the atoms. Most metals' empty p shells aren't projected on, so their neighbours' counts and shares take in part of that weight.", "The d shell of La is wide enough to take in part of the neighbours' states, so its weight in the filled states and at the Fermi level can be too high.", "The f shell of La is empty in the free atom, so its count is mixed in from other states, and its weight in the filled states and at the Fermi level depends much on the projection.", "These states are calculated without spin–orbit coupling, which would split Au 5d and Sn 5p."], "structure": {"cell": {"a": 11.826, "b": 4.626, "c": 7.904, "beta": 109.27}, "sites": [["La", "2a", 0, 0, 0], ["La", "4i", 0.1713, 0, 0.657], ["Au", "4i", 0.3222, 0, 0.0629], ["Sn", "4i", 0.4493, 0, 0.6577]], "relaxed_in": "r²SCAN", "starting_structure": "a calculated one from the Alexandria database"}, "values": {"filled_shells": {"La 5d": {"electrons_per_atom": 2.1, "centre_eV": -2.2, "lower_mark_eV": -6.2, "upper_mark_eV": -0.2}, "La 4f": {"electrons_per_atom": 0.2, "centre_eV": -1.83, "lower_mark_eV": -5.3, "upper_mark_eV": -0.2}, "Au 5d": {"electrons_per_atom": 9.6, "centre_eV": -4.91, "lower_mark_eV": -5.9, "upper_mark_eV": -3.9}, "Sn 5s": {"electrons_per_atom": 1.4, "centre_eV": -7.25, "lower_mark_eV": -8.4, "upper_mark_eV": -4.0}, "Sn 5p": {"electrons_per_atom": 2.9, "centre_eV": -1.93, "lower_mark_eV": -4.5, "upper_mark_eV": -0.7}}, "states_at_the_fermi_level_per_eV_per_atom": 0.79, "mean_states_per_eV_per_atom_in_ranges_from_the_fermi_level": {"−1.5 to 0 eV": 0.65, "−0.3 to 0 eV": 0.6, "0 to 0.3 eV": 0.76, "0 to 1.5 eV": 0.84}, "shares_at_the_fermi_level_percent": {"La 5d": 61, "Sn 5p": 16, "La 4f": 6, "Au 5d": 3, "Sn 5s": 1, "the rest": 13}, "states_at_the_fermi_level_per_eV_per_atom_of_its_element": {"La 5d": 1.12, "La 4f": 0.1, "Au 5d": 0.079, "Sn 5s": 0.036, "Sn 5p": 0.44}}, "ground_state": {"method": "r²SCAN", "program": "our DFT code", "energy_above_hull_meV_per_atom": 22, "magnetic_order": "none"}, "notes_on_the_results": {"notes": ["Within 1.5 eV of the Fermi level the density of states, per eV and atom and averaged over about 0.1 eV, is highest (1.96) at the upper end of that range. Within 1.5 eV of the Fermi level it is lowest (0.36) at −0.60 eV."]}, "run_times": {"this_property": ["Our DFT code, r²SCAN single point with density of states (7 atoms, 320 k-points, 2,025-point k-mesh for the density of states): 39 s on 16 vCPUs (AMD EPYC)."]}}